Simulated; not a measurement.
{"formula": "PdIn", "space_group": "Pm-3m", "property": "cell", "units": {"volume": "Å³ per atom", "a": "Å"}, "notes": ["A calculated cell leaves out zero-point and thermal expansion, unless its method names them.", "The starting structure is a calculated one from the Materials Project, with 2 atoms in the primitive cell.", "A method without structure_from relaxed the crystal itself. Its time sums all of its runs on this crystal, with any search of magnetic orders. A method with structure_from starts from that ground state, whose runs its time leaves out, and so does one with relaxed_again_from, which then relaxes the crystal by its own method. Runs on elements and free atoms, which many crystals share, are mostly left out too. Machines differ, so like runs' times can differ severalfold. K-points are counted before symmetry."], "calculated": {"the local density approximation": [{"method": "LDA", "program": "our DFT code", "values": {"volume": 16.61, "a": 3.214}, "vCPU_hours": 0.033, "longest_run": "Our DFT code, LDA relaxation (2 atoms, 6,912 k-points, 4 steps): 7 s on 4 vCPUs (AMD EPYC)"}], "GGAs": [{"method": "AM05", "program": "VASP 6.6.1", "values": {"volume": 17.06, "a": 3.243}}, {"method": "BLYP", "program": "our DFT code", "values": {"volume": 19.48, "a": 3.39}, "vCPU_hours": 0.032, "longest_run": "Our DFT code, BLYP relaxation (2 atoms, 5,488 k-points, 4 steps): 6 s on 4 vCPUs (AMD EPYC)"}, {"method": "PBE", "program": "our DFT code", "values": {"volume": 18.06, "a": 3.305}, "vCPU_hours": 0.032, "longest_run": "Our DFT code, PBE relaxation (2 atoms, 5,488 k-points, 4 steps): 6 s on 4 vCPUs (AMD EPYC)"}, {"method": "PBEsol", "program": "our DFT code", "values": {"volume": 17.12, "a": 3.247}, "vCPU_hours": 0.032, "longest_run": "Our DFT code, PBEsol relaxation (2 atoms, 6,912 k-points, 4 steps): 7 s on 4 vCPUs (AMD EPYC)"}, {"method": "revPBE", "program": "our DFT code", "values": {"volume": 18.46, "a": 3.33}, "vCPU_hours": 0.032, "longest_run": "Our DFT code, revPBE relaxation (2 atoms, 5,488 k-points, 4 steps): 6 s on 4 vCPUs (AMD EPYC)"}, {"method": "RPBE", "program": "our DFT code", "values": {"volume": 18.63, "a": 3.34}, "vCPU_hours": 0.032, "longest_run": "Our DFT code, RPBE relaxation (2 atoms, 5,488 k-points, 4 steps): 6 s on 4 vCPUs (AMD EPYC)"}], "GGAs with dispersion forces": [{"method": "BEEF-vdW", "program": "VASP 6.6.1", "values": {"volume": 18.55, "a": 3.335}}, {"method": "optB86b-vdW", "program": "VASP 6.6.1", "values": {"volume": 17.53, "a": 3.273}}, {"method": "optB88-vdW", "program": "VASP 6.6.1", "values": {"volume": 18.02, "a": 3.303}}, {"method": "PBE+D3", "program": "our DFT code", "values": {"volume": 17.31, "a": 3.259}, "vCPU_hours": 0.032, "longest_run": "Our DFT code, PBE+D3 relaxation (2 atoms, 2,916 k-points, 5 steps): 5 s on 4 vCPUs (AMD EPYC)"}, {"method": "rev-vdW-DF2", "program": "VASP 6.6.1", "values": {"volume": 17.61, "a": 3.278}}, {"method": "revPBE+D3", "program": "our DFT code", "values": {"volume": 17.04, "a": 3.242}, "vCPU_hours": 0.033, "longest_run": "Our DFT code, revPBE+D3 relaxation (2 atoms, 6,912 k-points, 4 steps): 6 s on 4 vCPUs (AMD EPYC)"}, {"method": "rVV10", "program": "VASP 6.6.1", "values": {"volume": 18.52, "a": 3.333}}, {"method": "vdW-DF-cx", "program": "VASP 6.6.1", "values": {"volume": 17.21, "a": 3.253}}, {"method": "vdW-DF2", "program": "VASP 6.6.1", "values": {"volume": 20.34, "a": 3.439}}, {"method": "vdW-DF3-opt2", "program": "VASP 6.6.1", "values": {"volume": 17.53, "a": 3.273}}], "meta-GGAs": [{"method": "LAK", "program": "VASP 6.6.1", "values": {"volume": 18.71, "a": 3.344}}, {"method": "MS2", "program": "VASP 6.6.1", "values": {"volume": 17.14, "a": 3.248}}, {"method": "revTPSS", "program": "VASP 6.6.1", "values": {"volume": 17.02, "a": 3.241}}, {"method": "r²SCAN", "program": "our DFT code", "values": {"volume": 17.44, "a": 3.267}, "vCPU_hours": 0.046, "longest_run": "Our DFT code, r²SCAN relaxation (2 atoms, 6,912 k-points, 5 steps): 10 s on 4 vCPUs (AMD EPYC)"}, {"method": "r²SCAN", "program": "VASP 6.6.1", "values": {"volume": 17.45, "a": 3.268}}, {"method": "r²SCAN+D3", "program": "our DFT code", "values": {"volume": 17.13, "a": 3.248}, "vCPU_hours": 0.038, "longest_run": "Our DFT code, r²SCAN+D3 relaxation (2 atoms, 6,912 k-points, 5 steps): 8 s on 4 vCPUs (AMD EPYC)"}, {"method": "r²SCAN+D4", "program": "our DFT code", "values": {"volume": 17.27, "a": 3.257}, "vCPU_hours": 0.034, "longest_run": "Our DFT code, r²SCAN+D4 relaxation (2 atoms, 6,912 k-points, 5 steps): 8 s on 4 vCPUs (AMD EPYC)"}, {"method": "r²SCAN+rVV10", "program": "our DFT code", "values": {"volume": 17.19, "a": 3.252}, "vCPU_hours": 0.039, "longest_run": "Our DFT code, r²SCAN+rVV10 relaxation (2 atoms, 6,912 k-points, 5 steps): 9 s on 4 vCPUs (AMD EPYC)"}, {"method": "SCAN", "program": "VASP 6.6.1", "values": {"volume": 17.24, "a": 3.255}}], "hybrid functionals": [{"method": "B3LYP", "program": "our DFT code", "values": {"volume": 18.48, "a": 3.331}, "vCPU_hours": 1.6, "longest_run": "Our DFT code, B3LYP relaxation (2 atoms, 1,372 k-points, 5 steps): 3.4 min on 16 vCPUs (Intel Xeon)"}, {"method": "HSE06", "program": "our DFT code", "values": {"volume": 17.48, "a": 3.27}, "vCPU_hours": 0.98, "longest_run": "Our DFT code, HSE06 single point (2 atoms, 1,372 k-points, spin-polarised): 93 s on 16 vCPUs (AMD EPYC)"}, {"method": "HSE06+D3", "program": "our DFT code", "values": {"volume": 16.58, "a": 3.213}, "vCPU_hours": 1.0, "longest_run": "Our DFT code, HSE06+D3 relaxation (2 atoms, 1,372 k-points, 5 steps): 88 s on 16 vCPUs (AMD EPYC)"}, {"method": "HSEsol", "program": "our DFT code", "values": {"volume": 16.91, "a": 3.234}, "vCPU_hours": 1.2, "longest_run": "Our DFT code, HSEsol relaxation (2 atoms, 1,372 k-points, 5 steps): 2.2 min on 16 vCPUs (Intel Xeon)"}, {"method": "PBE0", "program": "our DFT code", "values": {"volume": 17.46, "a": 3.269}, "vCPU_hours": 1.6, "longest_run": "Our DFT code, PBE0 relaxation (2 atoms, 1,372 k-points, 4 steps): 3.4 min on 16 vCPUs (AMD EPYC)"}, {"method": "r²SCAN0", "program": "our DFT code", "values": {"volume": 17.15, "a": 3.249}, "vCPU_hours": 1.7, "longest_run": "Our DFT code, r²SCAN0 relaxation (2 atoms, 1,372 k-points, 5 steps): 3.0 min on 16 vCPUs (Intel Xeon)"}, {"method": "r²SCANh", "program": "our DFT code", "values": {"volume": 17.32, "a": 3.26}, "vCPU_hours": 1.1, "longest_run": "Our DFT code, r²SCANh single point (2 atoms, 1,372 k-points, spin-polarised): 91 s on 16 vCPUs (AMD EPYC)"}]}, "without_a_value": [{"methods": ["OFR2 in VASP"], "why": "Our set-up doesn't run it."}]}